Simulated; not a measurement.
{"formula": "MoIr", "space_group": "P4/mmm", "property": "orbital make-up of the electronic states", "method": {"name": "r²SCAN, with Löwdin's projections of the states", "program": "our DFT code", "known_error": "In our tests on 61 crystals, our DFT code and VASP agreed within 0.05 eV on a centre and 1 point on a share nine times in ten, but another choice of orbitals often changes a share by 10 to 60% of itself, and typically moves a centre by 0.1 eV, or by 0.3 for an early metal's d and 0.7 for a metal's p."}, "notes": ["Our DFT code projects the states on free atoms' orbitals, made orthogonal by Löwdin's method, and our own script averages over energy, so counts and shares are approximate.", "A shell's centre is the mean energy of the middle 80% of its filled states, over all its element's atoms, and its marks are the means around their 10% and 90% points. Its count includes its share of the bonds, so a formally empty shell has one too.", "Energies are from the Fermi level, and states are counted down to −12 eV, or −17 for Mo 4d. A shell may have gaps between its marks, so its centre is a mean and needn't be a level. Weight in a distant band can pull a mark far out, and the centre too.", "Densities of states are of both spins, and are converged to about 5%, except beside narrow peaks and in dips. Those at the Fermi level are averaged over about 0.1 eV, so beside a steep edge they take in its tail.", "The rest of the states lies in shells that aren't named, such as most elements' outer s, or in no orbital, as between the atoms. Most metals' empty p shells aren't projected on, so their neighbours' counts and shares take in part of that weight.", "These states are calculated without spin–orbit coupling, which would split Ir 5d."], "values": {"filled_shells": {"Mo 4d": {"electrons_per_atom": 5.2, "centre_eV": -3.06, "lower_mark_eV": -5.9, "upper_mark_eV": -0.7}, "Ir 5d": {"electrons_per_atom": 7.8, "centre_eV": -3.58, "lower_mark_eV": -5.8, "upper_mark_eV": -1.1}}, "states_at_the_fermi_level_per_eV_per_atom": 0.45, "mean_states_per_eV_per_atom_in_ranges_from_the_fermi_level": {"−1.5 to 0 eV": 0.88, "−0.3 to 0 eV": 0.54, "0 to 0.3 eV": 0.43, "0 to 1.5 eV": 0.75}, "shares_at_the_fermi_level_percent": {"Mo 4d": 56, "Ir 5d": 34, "the rest": 11}, "states_at_the_fermi_level_per_eV_per_atom_of_its_element": {"Mo 4d": 0.5, "Ir 5d": 0.3}}, "structure": {"cell": {"a": 2.751, "c": 3.897}, "sites": [["Mo", "1a", 0, 0, 0], ["Ir", "1d", 0.5, 0.5, 0.5]], "relaxed_in": "r²SCAN", "starting_structure": "a calculated one from the Alexandria database"}, "ground_state": {"method": "r²SCAN", "program": "our DFT code", "energy_above_hull_meV_per_atom": 22, "magnetic_order": "none"}, "notes_on_the_results": {"notes": ["Within 1.5 eV of the Fermi level the density of states, per eV and atom and averaged over about 0.1 eV, is highest (1.12) at the lower end of that range. Within 1.5 eV of the Fermi level it is lowest (0.43) at +0.15 eV.", "The remaining notes are on the crystal's structure and ground state.", "The crystal lies 22 meV per atom above another structure of this formula, a measured one (COD 1523679) in space group Pmma."]}, "run_times": {"this_property": ["Our DFT code, r²SCAN single point with density of states (2 atoms, 1,521 k-points, 9,792-point k-mesh for the density of states): 6 s on 4 vCPUs (AMD EPYC)."]}}